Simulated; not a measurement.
{"formula": "NaBH4", "space_group": "Pnma", "property": "phonon spectrum", "method": {"name": "harmonic phonons by finite displacements in r²SCAN", "program": "The DFT code for the forces and phonopy 4.13 for the interpolation, with our own scripts for the force constants and sums", "known_error": "In our tests of r²SCAN on insulators without moments, the highest optical frequency at Γ, without any longitudinal shift, was typically 1.3% from the measured one (91 crystals) and the entropy at 298 K 1.2% (62), with nine in ten within about 6 and 4%, but one soft polar mode was 30% too low."}, "notes": ["The force constants are from frozen waves at 10 distinct wavevectors, on a superlattice that is at least 14 Å across.", "The LO–TO splitting is from Born charges and ε∞ found by perturbation theory with r²SCAN.", "The sums over the modes are given whether or not the crystal survives to each temperature, and leave out anharmonicity and thermal expansion.", "An instability between the calculated wavevectors could be missed, as could a weak one to a uniform strain.", "The Debye temperature is that of a Debye spectrum with the same mean frequency, and can lie far from the usual one, which rests on the sound waves.", "The dispersion's lines are in the reciprocal axes of the conventional cell, and run from Γ up to the wave that doubles the primitive cell. A point with * is interpolated, which is least sure for the lowest branches, and can make a real mode imaginary. At ζ = 0 the longitudinal modes have their shift for that direction.", "Wavevectors q are in the reciprocal axes of the conventional cell.", "The remaining notes are on the crystal's structure and ground state.", "The gap in r²SCAN is typically 20 to 30% too narrow, by our tests."], "structure": {"cell": {"a": 8.22, "b": 4.326, "c": 6.006}, "sites": [["Na", "4c", 0.1329, 0.25, 0.237], ["B", "4c", 0.1082, 0.25, 0.735], ["H", "4c", 0.2244, 0.25, 0.6093], ["H", "4c", 0.4818, 0.25, 0.8713], ["H", "8d", 0.1148, 0.021, 0.8528]], "relaxed_in": "r²SCAN", "starting_structure": "a calculated one from the Materials Project"}, "values": {"has_imaginary_modes": false, "highest_frequency_cm-1": 2469, "optical_frequencies_at_gamma_cm-1": [78, 94, 103, 109, 115, 118, 134, 147, 158, 166, 168, 172, 173, 175, 180, 196, 202, 217, 223, 224, 249, 265, 268, 272, 290, 303, 312, 363, 399, 404, 418, 430, 437, 1123, 1126, 1130, 1132, 1133, 1136, 1139, 1139, 1155, 1159, 1159, 1163, 1284, 1286, 1290, 1290, 1291, 1292, 1294, 1296, 2380, 2381, 2388, 2390, 2404, 2404, 2407, 2412, 2421, 2422, 2423, 2442, 2444, 2451, 2456, 2469], "frequencies_at_zone_boundary_cm-1": {"q = (1/2, 0, 0)": [61, 61, 61, 61, 102, 102, 108, 108, 125, 125, 146, 146, 166, 166, 170, 170, 181, 181, 204, 204, 241, 241, 251, 251, 279, 279, 282, 282, 343, 343, 357, 357, 416, 416, 419, 419, 1126, 1126, 1129, 1129, 1136, 1136, 1139, 1139, 1159, 1159, 1162, 1162, 1286, 1286, 1288, 1288, 1292, 1292, 1295, 1295, 2381, 2381, 2390, 2390, 2404, 2404, 2414, 2414, 2422, 2422, 2442, 2442, 2444, 2444, 2468, 2468], "q = (0, 0, 1/2)": [73, 73, 75, 75, 101, 101, 105, 105, 125, 125, 149, 149, 159, 159, 182, 182, 184, 184, 193, 193, 199, 199, 255, 255, 274, 274, 276, 276, 353, 353, 355, 355, 417, 417, 430, 430, 1131, 1131, 1131, 1131, 1134, 1134, 1136, 1136, 1158, 1158, 1161, 1161, 1288, 1288, 1290, 1290, 1291, 1291, 1293, 1293, 2384, 2384, 2386, 2386, 2404, 2404, 2418, 2418, 2422, 2422, 2429, 2429, 2456, 2456, 2464, 2464], "q = (1/2, 0, 1/2)": [84, 84, 87, 87, 96, 96, 97, 97, 147, 147, 155, 155, 156, 156, 172, 172, 186, 186, 196, 196, 209, 209, 255, 255, 266, 266, 274, 274, 364, 364, 388, 388, 394, 394, 413, 413, 1131, 1131, 1131, 1131, 1133, 1133, 1136, 1136, 1160, 1160, 1160, 1160, 1289, 1289, 1290, 1290, 1291, 1291, 1291, 1291, 2384, 2384, 2386, 2386, 2404, 2404, 2422, 2422, 2422, 2422, 2424, 2424, 2457, 2457, 2463, 2463], "q = (0, 1/2, 0)": [84, 84, 94, 94, 104, 104, 111, 111, 144, 144, 149, 149, 153, 153, 164, 164, 175, 175, 214, 214, 258, 258, 272, 272, 332, 332, 342, 342, 355, 355, 387, 387, 409, 409, 436, 436, 1125, 1125, 1125, 1125, 1134, 1134, 1139, 1139, 1153, 1153, 1156, 1156, 1282, 1282, 1289, 1289, 1292, 1292, 1294, 1294, 2380, 2380, 2380, 2380, 2413, 2413, 2416, 2416, 2425, 2425, 2429, 2429, 2459, 2459, 2466, 2466], "q = (0, 1/2, 1/2)": [92, 92, 100, 100, 117, 117, 127, 127, 134, 134, 137, 137, 146, 146, 182, 182, 212, 212, 232, 232, 234, 234, 276, 276, 280, 280, 335, 335, 376, 376, 404, 404, 412, 412, 427, 427, 1124, 1124, 1128, 1128, 1136, 1136, 1136, 1136, 1153, 1153, 1156, 1156, 1284, 1284, 1289, 1289, 1292, 1292, 1292, 1292, 2380, 2380, 2380, 2380, 2410, 2410, 2411, 2411, 2427, 2427, 2436, 2436, 2456, 2456, 2466, 2466], "q = (1/2, 1/2, 0)": [98, 98, 98, 98, 117, 117, 117, 117, 140, 140, 140, 140, 166, 166, 166, 166, 194, 194, 194, 194, 261, 261, 261, 261, 346, 346, 346, 346, 375, 375, 375, 375, 411, 411, 411, 411, 1125, 1125, 1125, 1125, 1136, 1136, 1136, 1136, 1155, 1155, 1155, 1155, 1285, 1285, 1285, 1285, 1293, 1293, 1293, 1293, 2380, 2380, 2380, 2380, 2416, 2416, 2416, 2416, 2426, 2426, 2426, 2426, 2463, 2463, 2463, 2463], "q = (1/2, 1/2, 1/2)": [100, 100, 100, 100, 117, 117, 117, 117, 150, 150, 150, 150, 161, 161, 161, 161, 215, 215, 215, 215, 263, 263, 263, 263, 317, 317, 317, 317, 386, 386, 386, 386, 415, 415, 415, 415, 1126, 1126, 1126, 1126, 1136, 1136, 1136, 1136, 1155, 1155, 1155, 1155, 1286, 1286, 1286, 1286, 1292, 1292, 1292, 1292, 2380, 2380, 2380, 2380, 2411, 2411, 2411, 2411, 2431, 2431, 2431, 2431, 2462, 2462, 2462, 2462]}, "dispersion_cm-1": {"(ζ, 0, 0)": {"ζ = 0": [0, 0, 0, 78, 94, 103, 109, 118, 118, 134, 147, 158, 166, 167, 172, 173, 175, 196, 202, 217, 217, 223, 249, 265, 268, 272, 273, 300, 303, 312, 363, 399, 404, 418, 430, 437, 1123, 1126, 1130, 1132, 1133, 1137, 1139, 1139, 1159, 1159, 1163, 1163, 1284, 1286, 1289, 1290, 1291, 1292, 1294, 1296, 2381, 2381, 2388, 2390, 2404, 2404, 2412, 2421, 2422, 2423, 2429, 2442, 2444, 2451, 2466, 2469], "ζ = 1/4*": [32, 33, 53, 80, 83, 105, 110, 115, 129, 131, 136, 161, 163, 164, 170, 171, 176, 194, 202, 213, 216, 238, 249, 263, 271, 272, 282, 296, 312, 324, 358, 400, 403, 409, 427, 431, 1124, 1127, 1128, 1132, 1134, 1138, 1138, 1139, 1159, 1159, 1163, 1163, 1285, 1287, 1288, 1290, 1291, 1293, 1293, 1296, 2381, 2381, 2389, 2390, 2404, 2404, 2412, 2418, 2421, 2422, 2436, 2442, 2443, 2449, 2467, 2469], "ζ = 1/2": [61, 61, 61, 61, 102, 102, 108, 108, 125, 125, 146, 146, 166, 166, 170, 170, 181, 181, 204, 204, 241, 241, 251, 251, 279, 279, 282, 282, 343, 343, 357, 357, 416, 416, 419, 419, 1126, 1126, 1129, 1129, 1136, 1136, 1139, 1139, 1159, 1159, 1162, 1162, 1286, 1286, 1288, 1288, 1292, 1292, 1295, 1295, 2381, 2381, 2390, 2390, 2404, 2404, 2414, 2414, 2422, 2422, 2442, 2442, 2444, 2444, 2468, 2468]}, "(0, ζ, 0)": {"ζ = 0": [0, 0, 0, 78, 94, 103, 109, 115, 118, 134, 147, 166, 167, 172, 173, 175, 180, 184, 196, 217, 223, 224, 249, 265, 268, 272, 281, 290, 303, 312, 363, 399, 404, 418, 430, 437, 1123, 1126, 1130, 1133, 1135, 1139, 1139, 1141, 1155, 1159, 1159, 1163, 1284, 1286, 1289, 1290, 1291, 1292, 1294, 1296, 2380, 2381, 2388, 2390, 2404, 2407, 2412, 2421, 2422, 2423, 2440, 2442, 2444, 2451, 2456, 2469], "ζ = 1/4*": [59, 63, 79, 103, 104, 109, 111, 117, 125, 135, 139, 158, 165, 174, 180, 181, 187, 193, 199, 235, 240, 248, 254, 259, 290, 301, 303, 318, 325, 345, 379, 386, 407, 407, 431, 437, 1125, 1125, 1127, 1130, 1135, 1137, 1137, 1140, 1154, 1156, 1157, 1160, 1284, 1285, 1287, 1290, 1291, 1293, 1293, 1295, 2379, 2380, 2384, 2386, 2408, 2410, 2411, 2422, 2424, 2424, 2430, 2439, 2452, 2458, 2458, 2469], "ζ = 1/2": [84, 84, 94, 94, 104, 104, 111, 111, 144, 144, 149, 149, 153, 153, 164, 164, 175, 175, 214, 214, 258, 258, 272, 272, 332, 332, 342, 342, 355, 355, 387, 387, 409, 409, 436, 436, 1125, 1125, 1125, 1125, 1134, 1134, 1139, 1139, 1153, 1153, 1156, 1156, 1282, 1282, 1289, 1289, 1292, 1292, 1294, 1294, 2380, 2380, 2380, 2380, 2413, 2413, 2416, 2416, 2425, 2425, 2429, 2429, 2459, 2459, 2466, 2466]}, "(0, 0, ζ)": {"ζ = 0": [0, 0, 0, 78, 94, 103, 109, 115, 118, 134, 151, 158, 166, 167, 172, 173, 180, 196, 202, 217, 223, 224, 249, 265, 268, 272, 272, 290, 303, 312, 363, 399, 404, 420, 430, 437, 1123, 1130, 1132, 1132, 1133, 1135, 1139, 1139, 1155, 1159, 1162, 1163, 1284, 1286, 1289, 1290, 1291, 1292, 1294, 1296, 2380, 2381, 2388, 2390, 2404, 2404, 2407, 2421, 2422, 2423, 2442, 2444, 2446, 2452, 2456, 2469], "ζ = 1/4*": [40, 44, 75, 81, 90, 99, 106, 110, 113, 139, 156, 160, 162, 173, 178, 180, 183, 190, 198, 199, 203, 210, 246, 260, 265, 265, 274, 298, 315, 320, 377, 387, 411, 420, 423, 436, 1125, 1131, 1131, 1133, 1134, 1135, 1137, 1139, 1156, 1159, 1161, 1162, 1286, 1286, 1289, 1290, 1291, 1291, 1294, 1295, 2381, 2383, 2387, 2389, 2404, 2405, 2410, 2422, 2422, 2424, 2430, 2438, 2451, 2457, 2457, 2468], "ζ = 1/2": [73, 73, 75, 75, 101, 101, 105, 105, 125, 125, 149, 149, 159, 159, 182, 182, 184, 184, 193, 193, 199, 199, 255, 255, 274, 274, 276, 276, 353, 353, 355, 355, 417, 417, 430, 430, 1131, 1131, 1131, 1131, 1134, 1134, 1136, 1136, 1158, 1158, 1161, 1161, 1288, 1288, 1290, 1290, 1291, 1291, 1293, 1293, 2384, 2384, 2386, 2386, 2404, 2404, 2418, 2418, 2422, 2422, 2429, 2429, 2456, 2456, 2464, 2464]}}, "density_of_states": {"bin_width_cm-1": 200, "percent_of_modes": [25, 20, 5, 0, 0, 17, 11, 0, 0, 0, 0, 6, 17]}, "mean_frequency_cm-1": 985, "mean_frequency_by_element_cm-1": {"Na": 129, "B": 559, "H": 1305}, "debye_temperature_of_the_mean_frequency_K": 1889, "widest_gap_cm-1": 1083, "branch_groups": [{"branches": 36, "range_cm-1": [0, 437], "kinetic_energy_percent": {"H": 41, "Na": 33, "B": 25}}, {"branches": 8, "range_cm-1": [1123, 1141], "kinetic_energy_percent": {"H": 85, "B": 15}}, {"branches": 4, "range_cm-1": [1153, 1163], "kinetic_energy_percent": {"H": 86, "B": 14}}, {"branches": 8, "range_cm-1": [1282, 1296], "kinetic_energy_percent": {"H": 100}}, {"branches": 4, "range_cm-1": [2379, 2390], "kinetic_energy_percent": {"H": 100}}, {"branches": 12, "range_cm-1": [2404, 2469], "kinetic_energy_percent": {"H": 91}}], "zero_point_energy_meV_per_atom": 183.1, "vibrational_free_energy_meV_per_atom": {"50 K": 183, "100 K": 182, "200 K": 175, "298 K": 163, "600 K": 103, "1000 K": -15}, "vibrational_entropy_J_per_K_mol_atoms": {"50 K": 1.0, "100 K": 3.9, "200 K": 9.5, "298 K": 13.8, "600 K": 23.6, "1000 K": 32.9}, "isochoric_heat_capacity_J_per_K_mol_atoms": {"50 K": 2.4, "100 K": 6.1, "200 K": 9.9, "298 K": 11.9, "600 K": 16.3, "1000 K": 20.0}, "isochoric_specific_heat_at_298_K_J_per_g_K": 1.88, "mean_on_site_force_constant_N_per_m": {"Na": 26, "B": 502, "H": 143}, "rms_displacement_along_one_axis_at_298_K_Å": {"Na": 0.168, "B": 0.145, "H": 0.224}, "rms_displacement_along_one_axis_at_0_K_Å": {"Na": 0.08, "B": 0.082, "H": 0.163}, "rms_displacement_by_axis_at_298_K_Å": {"Na": {"a": 0.165, "b": 0.167, "c": 0.172}, "B": {"a": 0.144, "b": 0.144, "c": 0.146}, "H": {"a": 0.217, "b": 0.228, "c": 0.226}}}, "measured": ["Measured on NaBH4 (Fm-3m): heat capacity 86.8 J/(mol K) (298 K).", "Measured on NaBH4 (Fm-3m): heat capacity 14.46 J/(K·mol of atoms) (298 K).", "Measured on NaBH4 (crystalline NaBH4, Fm-3m): highest zone-centre phonon 2330 cm⁻¹ (powder, Raman spectroscopy).", "Measured on NaBH4 (rock salt type, face-centred cubic, Fm-3m): highest zone-centre phonon 2325 cm⁻¹ (powder, Raman spectroscopy).", "Measured on NaBH4 (Fm-3m): standard entropy 101.3 J/(mol K), or 16.88 J/(K·mol of atoms) (298 K).", "Measured on NaBH4 (Fm-3m): standard entropy 101.3 J/(mol K) (298 K).", "Measured on NaBH4 (Fm-3m): standard entropy 101.39 J/(mol K), or 16.898 J/(K·mol of atoms) (single crystal, 298.15 K, low-temperature calorimetry)."], "ground_state": {"method": "r²SCAN", "program": "dft", "energy_above_hull_meV_per_atom": 0, "magnetic_order": "none"}, "notes_on_the_results": {"notes": ["The optical frequencies at Γ are without the shift of the longitudinal modes, which takes none above the highest.", "The zone's boundary is listed only where a wave doubles the cell. The softest mode there has 70% of its kinetic energy on Na and 22% on B, and moves the atoms mostly along b."]}, "run_times": {"this_property": ["r²SCAN single point (24 atoms, 64 k-points): 15 s on 4 vCPUs (Intel Xeon).", "r²SCAN single point, 129 runs: from 5 s (24 atoms, 64 k-points) to 43 s (96 atoms, 16 k-points) on 16 vCPUs (Intel Xeon), summing to 31 min.", "r²SCAN DFPT permittivity and Born charges with their ground state (24 atoms, 54 k-points, further k-points of its own for the field's response): 11 s on 16 vCPUs (Intel Xeon).", "phonopy, phonon spectrum and thermal properties from given force constants (24 atoms): 5 s on 4 vCPUs (AMD EPYC).", "phonopy, phonon density of states from given force constants (24 atoms): 3 s on 4 vCPUs (AMD EPYC).", "phonopy, phonon dispersion from given force constants (24 atoms): 2 s on 4 vCPUs (AMD EPYC).", "Together these used 8.3 vCPU-hours."]}}